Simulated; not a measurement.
{"formula": "BeAs2", "space_group": "C2/c", "property": "refractive index and optical absorption", "method": {"name": "r²SCAN by independent particles, moved to HSE06's gap, without excitons, local fields, phonons or spin–orbit coupling", "program": "dft", "known_error": "In our tests on 54 crystals with direct gaps over 1.2 eV, it missed the refractive index measured below the gap by 3% on average, while Abbe numbers were about a quarter too high, and absorption near the edge was often only half the measured."}, "notes": ["Local fields, which are strong in a molecule or a molecular ion, would lower the index most along its bonds, and can halve the birefringence.", "The onsets share the error of HSE06's gap. In our tests on 150 semiconductors to which it gave 1 to 4 eV, HSE06 missed the measured gap by 0.3 eV on average, and was up to about 1 eV too narrow in ionic ones."], "caution": "Some of these results are doubtful; see the notes after them.", "structure": {"cell": {"a": 10.694, "b": 10.692, "c": 8.369, "beta": 108.61}, "sites": [["Be", "8f", 0.0826, 0.1862, 0.0755], ["Be", "8f", 0.17, 0.4389, 0.4242], ["As", "4e", 0, 0.0746, 0.25], ["As", "4e", 0, 0.5503, 0.25], ["As", "8f", 0.0798, 0.3125, 0.5705], ["As", "8f", 0.1691, 0.0627, 0.9273], ["As", "8f", 0.2381, 0.3122, 0.2504]], "relaxed_in": "r²SCAN", "starting_structure": "a guess, made by putting other elements into another crystal's structure, and relaxing or resizing it with learned potentials"}, "values": {"refractive_index_at_long_wavelengths": 3.3, "electronic_permittivity": 10.9, "refractive_index_at_589_nm": 3.86, "refractive_index_at_589_nm_by_polarisation": {"nearly perpendicular to the ab plane": 3.77, "along b": 3.9, "at 6° from a": 3.9}, "birefringence_at_long_wavelengths": 0.025, "birefringence_at_589_nm": 0.13, "abbe_number": null, "onset_of_direct_absorption_at_1_per_μm_eV": 1.24, "onset_above_band_gap_eV": 0.23, "onset_of_direct_absorption_at_10_per_μm_eV": 2.22, "direct_absorption_at_589_nm_per_μm": 6.7, "efficiency_of_an_ideal_solar_cell_0.5_μm_thick_by_direct_absorption_percent": 26.5}, "ground_state": {"method": "r²SCAN", "program": "dft", "energy_above_hull_meV_per_atom": 0, "magnetic_order": "none"}, "notes_on_the_results": {"notes": ["Every transition is moved up by 0.38 eV, which makes the least direct gap 1.01 eV, as in HSE06. That is also its band gap.", "The transition across r²SCAN's least direct gap, at Γ, is allowed: its Kane energy 2|p|²/m is 1.80 eV, as a mean over polarisations. That is summed over the 2 transitions within about 0.03 eV of the lowest.", "Some polarisation reaches 1 per μm at 1.05 eV, and at 1.38 eV all of them do, a spread of 0.33 eV. The first polarisation lies nearly perpendicular to the bc plane and the last at 7° from c, 75° apart.", "Up to 8 eV, the mean ε₂, smoothed, has a peak of 16 at 4.5 eV.", "Light of 589 nm lies above the direct gap, so the index there is the real part of a complex one, which we haven't tested and which can change fast with the wavelength. The mean index rises by 0.2281 from 656 to 486 nm, for an Abbe number of 12.5, which doesn't count, since the crystal absorbs at or near those wavelengths.", "Sunlight (AM1.5G) offers 47.4 mA/cm² above the band gap of 1.01 eV, of which a film 500 nm thick on a mirror, with no reflection at its front, absorbs 40.0. With only the radiative loss of a perfect absorber with that gap, a film's efficiency would be 26.5%.", "Spin–orbit coupling, which is left out, narrows the band gap by 0.08 eV, and may move the onsets by as much.", "The remaining notes are on the crystal's structure and ground state.", "At its size, the gap in r²SCAN is typically 20 to 40% too narrow, by our tests, and can be under half the real one."]}, "run_times": {"this_property": ["HSE06 single point with band energies, 2 runs (24 atoms, 45 k-points): 38 s (bands at 2 k-points) and 39 s (bands at 1 k-point) on 32 vCPUs (AMD EPYC).", "r²SCAN single point with independent-particle optics, 2 runs (24 atoms, 100 k-points): 25 s (1 k-point for the optics, 33 empty bands) and 13 min (89 empty bands) on 16 vCPUs (AMD EPYC).", "Together these used 4.3 vCPU-hours."]}}